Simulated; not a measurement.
{"formula": "PdTiO4", "space_group": "I4_1md", "property": "point defect", "of": {"defect": "O vacancy", "site": ["O", "8b", 0, 0.305, 0.5038]}, "method": {"name": "DD-RSH-CAM supercell at one k-point, with the atoms held where r²SCAN left them after a search in PBEsol, and corrected for its size", "program": "VASP 6.6.1, with our DFT code for the band gap and the permittivities, and pydefect 0.10.1 for the correction", "known_error": "Seven anion vacancies' levels were 0.2 eV from measured ones on average."}, "caution": "Some of these results are doubtful; see the notes after them.", "structure": {"cell": {"a": 6.477, "c": 6.044}, "sites": [["Pd", "4a", 0, 0, 0], ["Ti", "4a", 0, 0, 0.4919], ["O", "8b", 0, 0.305, 0.5038], ["O", "8b", 0, 0.306, 0.99]], "relaxed_in": "r²SCAN", "starting_structure": "a calculated one from the Alexandria database"}, "values": {"host_band_gap_eV": 2.58, "stable_charges": [1, 0], "further_charges_may_be_stable": true, "transition_levels": [{"charges": "+1/0", "above_valence_band_eV": 1.76, "below_conduction_band_eV": 0.82}]}, "ground_state": {"method": "r²SCAN", "program": "our DFT code", "energy_above_hull_meV_per_atom": 27, "magnetic_order": "none"}, "notes_on_the_results": {"notes": ["Charges from +2 to 0 were calculated, in a supercell of 96 atoms whose images lie 11.0 Å apart. There, at one mean-value k-point, away from Γ, VASP relaxed six defect structures with PBEsol, and then, with r²SCAN, the best at each charge that the defect held. A relaxation stops, often at its first step in the second functional, once it is predicted to gain under 4 meV more in the first or 8 meV in the second, and that gain is counted. One that runs out of steps may have up to 50 meV left. The size correction (after Kumagai and Oba) uses a static permittivity of 30 to 51 by axis. Of two sites it is on the one that is lowest at a charge of +2, by 0.27 eV in PBEsol. Its other charges were started only there, and on another site its levels may differ.", "VASP then ran DD-RSH-CAM on two of the defect's structures and on the perfect cell, with the atoms held. Those are the states that were stable in r²SCAN or might become so, and the hybrid hasn't tested any other charge. The valence-band top is the perfect cell's highest level, moved by r²SCAN's step from its k-point to the true top, and the gap of 2.6 eV is DD-RSH-CAM's by our DFT code. DD-RSH-CAM's share of exact exchange falls from 100% at short range to 10% at long range, which is the inverse of the crystal's electronic permittivity, and is half way between at 0.3 Å. Where a band edge is made of d levels whose shell isn't full, DD-RSH-CAM's gap can be far too wide: by 1 to 3 eV in the monoxides from MnO to NiO (Liu et al., 2020, J. Phys.: Condens. Matter 32, 015502). In our tests it is 0.7 eV too wide in TiO₂, whose shell is empty, and in LiCoO₂, whose cobalt has no moment, it is 6.5 eV where HSE06 gives 4.2.", "As the Fermi level rises through the gap, the defect's charge goes from +1 to 0. (+1/0) lies 1.76 eV above the valence-band top and 0.82 eV below the conduction-band bottom. No negative state was found to be stable in the gap.", "Counting from the valence-band top, the study from r²SCAN's energies, in HSE06's gap of 2.2 eV, has (+1/0) at 1.41 eV. That puts (+1/0) 0.75 eV below HSE06's conduction-band bottom.", "At a charge of +1, with one unpaired electron and 85% of the atoms' spin on one Pd and one O, its 2 nearest Ti (at first 1.91 to 1.98 Å away) move about 0.3 Å outwards, and its nearest Pd (at first 1.99 Å away) moves about 0.05 Å inwards. At a charge of 0, its 2 nearest Ti (at first 1.91 to 1.98 Å away) move about 0.25 Å outwards, and its nearest Pd (at first 1.99 Å away) moves about 0.2 Å inwards.", "No run was made at a negative charge, since the search stops where PBEsol shows no level of the defect's own for more electrons, so such a state isn't ruled out.", "The remaining notes are on the crystal's structure and ground state.", "In our tests on compounds of Rh, Ir, Pd, Pt or Au with oxygen or a halogen, so narrow a gap in r²SCAN was typically 45 to 65% narrower than HSE06's, which may itself be too wide."]}, "run_times": {"this_property": ["Our DFT code, r²SCAN DFPT permittivity and Born charges with their ground state (12 atoms, 192 k-points, further k-points of its own for the field's response): 28 s on 16 vCPUs (Intel Xeon).", "Our DFT code, RPA@r²SCAN dielectric matrix at one q-point with its ground state (12 atoms, 4 k-points, 1,138 empty bands, 150 eV screening cutoff): 31 s on 16 vCPUs (Intel Xeon).", "Our DFT code, DD-RSH-CAM single point (12 atoms, 5×5×5 k-mesh): 35 s on 16 vCPUs (Intel Xeon).", "Our DFT code, DD-RSH-CAM's screened stand-in single point with band energies (12 atoms, 5×5×5 k-mesh, bands at 5 k-points): 69 s on 16 vCPUs (Intel Xeon).", "Our DFT code, r²SCAN single point (12 atoms, 72 k-points): 9 s on 4 vCPUs (Intel Xeon).", "Our DFT code, HSE06 single point with band energies (12 atoms, 5×5×5 k-mesh, bands at 5 k-points): 54 s on 16 vCPUs (Intel Xeon).", "Our DFT code, r²SCAN single point with band energies (12 atoms, 192 k-points, bands at 4 k-points): 11 s on 4 vCPUs (Intel Xeon).", "Our DFT code, r²SCAN DFPT Γ-point phonons, permittivity and Born charges with their ground state (12 atoms, 192 k-points, further k-points of its own for the field's response): 56 s on 16 vCPUs (Intel Xeon).", "pydefect, finite-size charge corrections, 6 runs: 2 to 3 s each on 4 vCPUs, summing to 14 s.", "Its runs, timed or not, include those on the perfect crystal, and the semilocal search for the defect's structures."]}}